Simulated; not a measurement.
{"formula": "CrNb2O6", "space_group": "P4_2/mnm", "property": "relaxed structure and formation energy", "method": {"name": "r²SCAN+U (U = 1 eV on Cr)", "program": "dft", "known_error": "On oxides and halides with a U in our tests, it missed measured formation enthalpies by 0.03 eV per atom and volumes by 1% on average. Its competing phases and elements may have used one too. Put on one zero, their energies agreed within 0.13 meV per atom in nine of ten, but about one magnetic run in fifty ended in another state."}, "notes": ["A learned potential took the relaxation's first steps, and DFT finished it. No distortion of lower symmetry was looked for, except any that an order of spins or orbitals brings, so the crystal may be unstable against one.", "The hull is built from a list of measured and predicted phases of these elements, in the same method. Most of those were relaxed by a learned potential and then loosely by DFT, which in a few left the potential's cell as it was.", "The energies of the metals with a U, and of O₂, F₂ and Cl₂, each have a shift that is fitted to measured formation enthalpies.", "A label such as O1 counts that element's sites, in the structure's order.", "The formation energy is relative to Cr's fitted energy, bcc Nb and O₂'s fitted energy.", "Its gap is called direct or indirect in the zone of the magnetic cell, which is twice as large as the crystal's primitive cell and folds its bands.", "In our tests on oxides, the gap in r²SCAN with a U missed measured ones by 0.5 eV on average, and was about as often too wide as too narrow.", "r²SCAN+U can choose the wrong magnetic order, or give one to a crystal that really has none."], "caution": "Some of these results are doubtful; see the notes after them.", "structure": {"cell": {"a": 4.702, "c": 9.088}, "sites": [["Cr", "2a", 0, 0, 0], ["Nb", "4e", 0, 0, 0.3388], ["O", "4f", 0.2943, 0.2943, 0], ["O", "8j", 0.3014, 0.3014, 0.3341]], "relaxed_in": "r²SCAN+U (U = 1 eV on Cr)", "before_relaxation": {"source": "a calculated one from the Open Quantum Materials Database", "space_group": "P4_2/mnm", "cell": {"a": 4.738, "c": 9.228}, "sites": [["Cr", "2a", 0, 0, 0], ["Nb", "4e", 0, 0, 0.336], ["O", "4f", 0.3003, 0.3003, 0], ["O", "8j", 0.3027, 0.3027, 0.3318]]}}, "values": {"formation_energy_eV_per_atom": -2.796, "energy_above_hull_meV_per_atom": 4, "band_gap_eV": 0.24, "gap_is_direct": false, "least_direct_gap_eV": 0.25, "density_g_per_cm3": 5.52, "volume_Å3_per_atom": 11.16, "magnetic_order": "antiferromagnetic", "kind_of_order_is_decided_in_this_method": true, "net_moment_μB_per_formula_unit": 0.0, "dimensions_of_bonding": 3, "is_polar": false, "nearest_neighbours_Å": {"Cr–O": 1.96, "Nb–O": 2.0}, "neighbours": {"Cr": "6 O (2 at 1.96 and 4 at 2.00 Å) [CrO₆ octahedron, angles 82 to 98°]", "Nb": "6 O (4 at 2.00 and 2 at 2.05 Å) [NbO₆ octahedron, angles 80 to 97°]", "O1": "1 Cr at 1.96 Å and 2 Nb at 2.00 Å", "O2": "1 Cr at 2.00 Å and 2 Nb at 2.00 and 2.05 Å"}, "shortest_distances_of_other_pairs_Å": {"Nb–Nb": 2.93, "Cr–Nb": 3.08}, "lowest_mixture_of_other_formulas": [{"formula": "CrNbO4", "space_group": "C2/m", "share_of_atoms": 0.667, "formation_energy_eV_per_atom": -2.755, "structure_is_from": "Alexandria"}, {"formula": "NbO2", "space_group": "I4_1/a", "share_of_atoms": 0.333, "formation_energy_eV_per_atom": -2.891, "structure_is_from": "the Materials Project"}], "energy_above_that_mixture_meV_per_atom": 4}, "notes_on_the_results": {"notes": ["Through its 6 O, Cr shares edges with 2 Nb, and corners with 8 Nb. Through its 6 O, Nb shares edges with 1 Cr and 1 Nb, and corners with 4 Cr and 4 Nb (Nb–O–Nb 131°).", "No other structure of this formula was found to lie lower.", "Occupations of the d shells' natural orbitals, out of 1 for each spin, with U = 1 eV on Cr: Cr, majority 0.98, 0.97, 0.96, 0.37, 0.29 and minority 0.23, 0.22, 0.08 × 2, 0.07.", "The electrons with a U may settle in several states, and this is the lowest that a search found in this cell."]}, "run_times": {"relaxation_and_ground_state": ["The learned potential PET-OMat, first guess at the structure, which DFT may not use (18 atoms): 10 s on 4 vCPUs (AMD EPYC).", "r²SCAN+U single point, 13 runs: from 6 s (18 atoms, 100 k-points, light settings) to 48 s (36 atoms, 16 k-points, spin-polarised, light settings) on 4 vCPUs (AMD EPYC), summing to 4.2 min.", "r²SCAN+U single point, 10 runs (spin-polarised): from 15 s (36 atoms, 54 k-points, light settings) to 48 s (36 atoms, 256 k-points) on 16 vCPUs (AMD EPYC), summing to 4.3 min.", "r²SCAN+U search for the lowest filling of the orbitals, 2 runs (spin-polarised, light settings): 33 s (36 atoms, 9 k-points) and 38 s (18 atoms, 18 k-points) on 4 vCPUs (AMD EPYC).", "r²SCAN+U relaxation, 3 runs (spin-polarised): from 19 s (18 atoms, 100 k-points, 5 steps) to 31 s (36 atoms, 50 k-points, 5 steps) on 16 vCPUs (AMD EPYC), summing to 72 s.", "r²SCAN+U single point with band energies, 3 runs (36 atoms, 256 k-points, spin-polarised): from 52 s (bands at 7 k-points) to 69 s (bands at 40 k-points) on 16 vCPUs (AMD EPYC), summing to 3.1 min.", "Together these used 2.7 vCPU-hours."]}}